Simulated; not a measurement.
{"formula": "Na2CaNpF8", "space_group": "I-4m2", "property": "Bader charges", "method": {"name": "r²SCAN+U (U = 1 eV on Np), with Bader's analysis of the density", "program": "our DFT code", "known_error": "In our tests on over 100 crystals, our DFT code's and VASP's mean charges of an element differed by 0.01 e in the median, and by about 0.3 e at most, in perchlorates, where our DFT code's match a calculation with all the electrons."}, "notes": ["A Bader charge is not an oxidation state: in a salt it's usually smaller, and in an alloy it also counts how the atoms share the space.", "Our own script averages the atoms' charges, and gives any maximum of the density on a bond between two like atoms of a non-metal or metalloid to those atoms.", "The values leave out spin–orbit coupling.", "The remaining notes are on the crystal's structure and ground state.", "The ground state's moments on neptunium are the spins alone, without the orbital moments that spin–orbit coupling brings. The real moments on neptunium, and their order, may be quite different, or they may vanish.", "With spin–orbit coupling a gap in r²SCAN+U is usually too narrow, so it needn't be nearer the real one than the gap without.", "r²SCAN+U can choose the wrong magnetic order, or give one to a crystal that really has none."], "caution": "The crystal's structure or ground state is in some doubt; see the notes after the results.", "values": {"mean_charges_e": {"Na": 0.91, "Ca": 1.7, "Np": 2.83, "F": -0.79}, "mean_basin_volumes_Å3": {"Na": 8.1, "Ca": 11.4, "Np": 15.5, "F": 14.7}}, "structure": {"cell": {"a": 5.455, "c": 10.857}, "sites": [["Na", "2a", 0, 0, 0], ["Na", "2c", 0, 0.5, 0.25], ["Ca", "2b", 0, 0, 0.5], ["Np", "2d", 0, 0.5, 0.75], ["F", "16j", 0.2355, 0.2564, 0.628]], "relaxed_in": "r²SCAN+U (U = 1 eV on Np)", "starting_structure": "a calculated one from the Alexandria database"}, "ground_state": {"method": "r²SCAN+U", "program": "our DFT code", "energy_above_hull_meV_per_atom": 0, "magnetic_order": "ferromagnetic", "kind_of_order_is_decided_in_this_method": false}, "notes_on_the_results": {"notes": ["The remaining notes are on the crystal's structure and ground state.", "The magnetic order is undecided, since the lowest states are too close to rank with confidence."]}, "run_times": {"this_property": ["Our DFT code, r²SCAN+U single point with Bader charges (12 atoms, 256 k-points, spin-polarised): 63 s on 4 vCPUs (AMD EPYC)."]}}